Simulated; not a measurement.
{"formula": "ZrNbO4", "space_group": "C2/m", "property": "elastic stiffness", "method": {"name": "r²SCAN, from the stresses under strains of about 1% with the atoms relaxed, at 0 K", "program": "dft", "known_error": "In our tests of r²SCAN on semiconductors and insulators without moments, the bulk modulus was typically 6% from the measured one (167 crystals), and the shear modulus 4%, mostly too high (57). The strained cells have tetrahedra with Blöchl's correction."}, "notes": ["The constants are the independent ones, in Voigt's notation, with x along a and y in the plane of a and b.", "The first three moduli are a polycrystal's, as Hill's means of Reuss's and Voigt's bounds, and they give the sound speeds and the Debye temperature. The hydrostatic bulk modulus is a single crystal's, in the limit of zero pressure. The minimum conductivity is Cahill's estimate of what vibrations alone would carry in the same solid fully disordered, at high temperature, and isn't the crystal's.", "An elastically stable crystal can still have unstable vibrations."], "caution": "Some of these results are doubtful; see the notes after them.", "structure": {"cell": {"a": 13.451, "b": 3.884, "c": 6.87, "beta": 110.43}, "sites": [["Zr", "4i", 0.1924, 0, 0.2674], ["Nb", "4i", 0.0924, 0, 0.6643], ["O", "4i", 0.0561, 0, 0.334], ["O", "4i", 0.1416, 0, 0.9729], ["O", "4i", 0.2578, 0, 0.6501], ["O", "4i", 0.3732, 0, 0.3351]], "relaxed_in": "r²SCAN", "starting_structure": "a calculated one from the Open Quantum Materials Database"}, "values": {"bulk_modulus_GPa": 182, "shear_modulus_GPa": 49.7, "young_modulus_GPa": 137, "poisson_ratio": 0.37, "elastically_stable": true, "elastic_constants_GPa": {"C11": 299, "C12": 145, "C13": 102, "C22": 343, "C23": 95.7, "C33": 315, "C44": 24.0, "C55": 36.4, "C66": 36.4, "C15": 1.6, "C25": 0.0, "C35": 0.4, "C46": -11.1}, "density_g_per_cm3": 4.9, "hydrostatic_bulk_modulus_GPa": 181, "bulk_modulus_bounds_GPa": [181, 183], "shear_modulus_bounds_GPa": [39.0, 60.4], "universal_anisotropy_index": 2.7, "bulk_over_shear_modulus": 3.66, "young_moduli_along_x_y_z_GPa": [225, 265, 273], "linear_compressibilities_along_x_y_z_per_TPa": [1.88, 1.53, 2.1], "longitudinal_sound_speed_km_per_s": 7.12, "transverse_sound_speed_km_per_s": 3.18, "mean_sound_speed_km_per_s": 3.59, "debye_temperature_K": 444, "minimum_lattice_thermal_conductivity_W_per_m_K": 1.3}, "ground_state": {"method": "r²SCAN", "program": "dft", "energy_above_hull_meV_per_atom": 110, "magnetic_order": "none"}, "notes_on_the_results": {"notes": ["The crystal is so anisotropic that its polycrystal's shear modulus, and what follows from that, is only a rough guide.", "The remaining notes are on the crystal's structure and ground state.", "Another structure of this formula, one from the Materials Project in space group C2/c, lies 30 meV per atom below the crystal.", "In r²SCAN, a gap as narrow as this crystal's is often half the real one, or less."]}, "run_times": {"this_property": ["r²SCAN relaxation in a fixed cell for the elastic constants, 7 runs (12 atoms, 2,890 k-points): from 25 s (7 steps) to 2.0 min (6 steps) on 16 vCPUs, summing to 7.0 min.", "r²SCAN relaxation in a fixed cell for the elastic constants, 2 runs (12 atoms, 2,890 k-points): 8 s (7 steps) and 8 s (8 steps) on one H100 GPU.", "r²SCAN single point for the elastic constants (12 atoms, 2,890 k-points): 2.5 min on 4 vCPUs (Intel Xeon 6975P-C).", "Together these used 2.0 vCPU-hours and 16 s of an H100."]}}